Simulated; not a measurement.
{"material": "amorphous SiO₂/largely crystalline HfO₂ with an oxide layer of 50% Ge and 50% Ho", "family": "dipole layers between amorphous silica and largely crystalline hafnia", "design": {"dopant": "Ho", "codopant": "Ge", "share": 50}, "added_cations_1e14_per_cm2": {"Ge": 3.63, "Ho": 3.63}, "method": "Learned potentials made this structure. NEP89 quenched the two films, and PET-MAD relaxed them, and then, with every mass set to 25 u, melted the middle of the stack at 5000 K, held it at 3200 K for 4.5 ps, cooled it to 1400 K in 9 ps and then to 100 K, and relaxed it. r²SCAN in our DFT code at 500 eV (PAW, Γ point, dipole correction) then relaxed it for up to 12 steps, towards 0.12 eV/Å. Atoms tagged 0 stayed where the potentials put them, and those tagged 2 moved as one body. The undoped stacks' and crystalline oxides' values were calculated beforehand in our DFT code, with the same PAW files. A threshold shift is the vacuum step of a blank, which is the same stack with a layer of HfO₂, less this stack's. The learned potential is poor for open 4f shells, so it melted Y in place of Ho, and only the DFT relaxation tells the two apart. There Ho is trivalent, with its 4f electrons held in the core, so their levels are left out of the gap.", "check_against_measurements": "This method missed its check: for six elements, differences between mean shifts were 0.32 V off, where 0.25 was allowed and predicting no change gives 0.44. That supports a large change's direction, and not its size. The other quantities are unchecked. No measured shift was compared for Ge. No measured shift was compared for Ho.", "limits": "There is no silicon channel, gate metal or fixed charge, and the layer was put at the interface by hand. The potentials have no explicit long-range electrostatics. PET-MAD's energies favour large dipoles more than r²SCAN's do, so it probably exaggerates differences between layers. The slab's free faces can set its gap. The melt's height is fixed by an assumed volume for each oxide, which the added thickness mostly repeats.", "note": "This is one small glass. Its step scatters from glass to glass by 0.6 to 1.2 V, depending on the layer, so only the mean of many is a prediction. A state's shares are as our DFT code divides it among the atoms, and another division would give other shares.", "caution": "Some of these results are doubtful; see the notes after them.", "zero_of_the_shifts": "The blank only adds HfO₂ to HfO₂, which should shift nothing, yet its vacuum step lies 0.26 ± 0.05 V from that of the stack with no layer, for an unknown cause. So the zero of these shifts is unsure by about that much, and those from the blank were mostly more negative than the measured ones. This layer's mean shift is negative from the blank and positive from the stack with no layer, so the calculation doesn't show which way it moves a threshold.", "threshold_shift_of_all_cells_V": {"mean": -0.225, "standard_error": 0.069, "cells": 126, "mean_from_the_stack_with_no_layer": 0.033}, "r2SCAN": {"vacuum_step_hafnia_less_silica_eV": -2.118, "slab_gap_eV": 4.094, "highest_filled_state_shares": {"O": 0.95, "Si": 0.03, "Hf": 0.0, "Ho": 0.02, "Ge": 0.0}, "lowest_empty_state_shares": {"O": 0.4, "Si": 0.0, "Hf": 0.59, "Ho": 0.0, "Ge": 0.01}, "threshold_shift_V": -0.268, "largest_force_left_eV_per_angstrom": 0.052, "dopants": {"Ge": {"effective_coordination_number": 3.92, "oxygen_bond_angstrom": 1.749, "share_of_its_oxygens_on_Si": 0.53, "share_of_its_oxygens_on_Hf": 0.27}, "Ho": {"effective_coordination_number": 5.8, "oxygen_bond_angstrom": 2.264, "share_of_its_oxygens_on_Si": 0.47, "share_of_its_oxygens_on_Hf": 0.47}}, "Si_O_Si_bridges": 38, "oxygens_on_one_Si": 20, "O_O_bonds": 0}, "structure_from_the_learned_potentials": {"cell_angstrom": [10.5, 10.5, 29.0], "elements": "O Si Si Si O O O Si O O O Si Si O Si O Si Si Si O Si O O Si O O O Si Si O O O O O Si O O Si O O Si O O O O Si O O Si O O O O Si O Si O O O Si Si O O Si O O O O O O O O Hf O O Hf O O O O Hf O O Hf Hf O Hf O O O Hf O Hf O O O O O Hf O Hf O O O Hf O O Hf O O Hf Hf O O Hf O O O O Hf Hf O O O O Hf O Hf O O Hf O O O Hf O O O Hf O Hf O O Hf O O Ho Ge O O O O Ho O O O Ge O Ge Ge Ho O O O O Ho", "tags": "1110001111100100011011100101100111000101100000110010101100000111001000012121221112122112221111122121211122121111212222112211112222121122222211211111111111111111111111", "positions_angstrom": [[5.705, 8.602, 16.345], [3.626, 3.752, 11.199], [6.361, 7.42, 9.085], [1.159, 3.825, 5.875], [6.919, 7.622, 5.891], [6.469, 1.469, 6.112], [7.67, 2.524, 10.17], [9.282, 2.752, 10.395], [1.317, 4.819, 16.249], [7.707, 10.379, 10.77], [0.961, 10.306, 10.861], [8.874, 3.632, 6.201], [10.361, 4.846, 8.376], [1.76, 10.266, 18.348], [3.841, 4.795, 5.679], [1.033, 4.197, 7.462], [7.846, 0.888, 6.79], [7.122, 1.023, 9.797], [4.639, 9.928, 9.827], [4.77, 3.497, 5.28], [7.031, 6.644, 11.956], [9.926, 1.379, 9.793], [9.237, 5.118, 16.165], [8.081, 8.376, 6.775], [1.217, 0.791, 8.112], [7.185, 8.187, 12.428], [1.856, 8.238, 7.293], [7.713, 5.174, 15.548], [0.344, 0.1, 9.317], [8.982, 2.022, 6.494], [10.392, 9.069, 8.745], [8.404, 5.772, 12.187], [5.468, 8.556, 9.768], [3.569, 6.711, 14.128], [2.26, 1.358, 7.009], [3.602, 4.779, 7.278], [3.718, 9.927, 8.503], [0.116, 5.421, 15.337], [2.317, 4.683, 5.087], [9.37, 2.99, 12.027], [2.194, 0.603, 14.788], [7.567, 8.204, 8.334], [1.594, 2.268, 5.861], [10.159, 4.002, 5.249], [4.715, 6.122, 5.357], [6.066, 3.047, 6.163], [4.611, 2.694, 12.007], [5.525, 0.817, 9.715], [0.318, 7.854, 7.768], [0.245, 6.421, 8.542], [1.198, 0.51, 13.389], [8.157, 9.908, 6.234], [2.238, 2.97, 11.024], [4.162, 3.597, 8.221], [10.467, 4.737, 13.87], [4.367, 5.508, 13.383], [7.372, 3.883, 5.639], [3.384, 2.216, 7.822], [7.768, 0.681, 8.375], [3.17, 9.232, 7.126], [5.41, 7.195, 6.367], [4.214, 4.095, 9.729], [6.816, 6.5, 10.336], [0.476, 9.856, 12.394], [5.585, 6.609, 7.882], [2.811, 0.039, 6.233], [3.828, 9.978, 11.176], [9.612, 7.793, 6.648], [8.996, 4.578, 7.523], [4.389, 8.449, 6.435], [5.712, 3.369, 7.735], [9.924, 3.924, 18.784], [4.251, 10.432, 23.485], [7.632, 6.712, 14.963], [5.724, 10.433, 22.1], [5.693, 8.763, 18.394], [2.959, 8.69, 23.857], [8.244, 6.932, 21.905], [9.602, 1.524, 19.709], [7.032, 8.728, 20.128], [3.196, 0.005, 19.746], [8.247, 3.432, 21.906], [9.637, 8.734, 20.183], [4.251, 3.433, 23.487], [6.835, 5.186, 22.391], [5.19, 2.004, 16.15], [0.876, 5.175, 18.334], [5.718, 6.934, 22.097], [0.152, 1.682, 23.908], [0.152, 8.684, 23.91], [5.634, 1.71, 18.048], [2.048, 7.022, 18.244], [8.402, 3.18, 19.81], [7.012, 3.215, 18.415], [1.825, 5.179, 20.165], [2.998, 10.434, 21.899], [5.399, 8.682, 23.913], [1.85, 8.619, 20.325], [9.503, 3.432, 23.488], [4.425, 5.084, 20.08], [1.585, 5.187, 22.386], [7.213, 0.133, 17.978], [4.408, 1.756, 19.752], [4.58, 10.424, 18.143], [1.588, 1.685, 22.384], [0.467, 6.936, 22.095], [8.352, 9.316, 15.594], [6.838, 1.683, 22.393], [4.304, 8.715, 19.954], [2.01, 3.381, 18.156], [2.016, 7.852, 14.386], [8.397, 7.152, 19.726], [5.723, 3.434, 22.1], [7.381, 5.292, 20.013], [1.588, 8.685, 22.383], [0.472, 10.434, 22.094], [0.15, 5.184, 23.91], [5.397, 5.184, 23.913], [10.038, 6.718, 18.664], [3.209, 3.378, 19.805], [9.501, 6.934, 23.487], [8.249, 10.427, 21.907], [4.476, 3.626, 18.003], [4.448, 4.244, 14.42], [3.514, 1.258, 14.091], [8.438, 10.43, 19.821], [2.996, 3.435, 21.903], [9.506, 10.431, 23.486], [8.21, 5.186, 23.861], [8.212, 1.685, 23.862], [0.668, 8.56, 18.753], [2.956, 5.189, 23.856], [7.566, 7.603, 17.866], [7.126, 1.524, 20.314], [6.837, 8.683, 22.39], [2.992, 6.943, 21.901], [0.471, 3.436, 22.095], [2.96, 1.686, 23.856], [4.248, 6.935, 23.485], [5.4, 1.683, 23.913], [3.382, 6.897, 19.806], [2.301, 9.568, 15.276], [8.21, 8.683, 23.863], [5.863, 5.017, 18.505], [6.536, 5.057, 16.598], [5.828, 5.966, 12.816], [0.554, 1.662, 18.0], [8.601, 0.084, 16.76], [9.286, 1.606, 16.511], [0.461, 6.998, 15.215], [9.431, 9.812, 12.719], [1.243, 8.482, 12.725], [5.615, 2.196, 13.953], [7.704, 4.064, 14.285], [3.5, 5.119, 12.064], [6.835, 0.494, 13.399], [7.28, 7.992, 16.082], [9.687, 9.897, 18.004], [8.984, 4.366, 13.017], [7.691, 9.869, 12.43], [2.881, 1.169, 11.912], [4.959, 6.853, 18.392], [1.911, 1.7, 20.256], [10.031, 4.055, 9.757], [1.775, 1.634, 15.954], [3.258, 3.336, 16.123]]}, "structure_after_r2SCAN": {"cell_angstrom": [10.5, 10.5, 29.0], "elements": "O Si Si Si O O O Si O O O Si Si O Si O Si Si Si O Si O O Si O O O Si Si O O O O O Si O O Si O O Si O O O O Si O O Si O O O O Si O Si O O O Si Si O O Si O O O O O O O O Hf O O Hf O O O O Hf O O Hf Hf O Hf O O O Hf O Hf O O O O O Hf O Hf O O O Hf O O Hf O O Hf Hf O O Hf O O O O Hf Hf O O O O Hf O Hf O O Hf O O O Hf O O O Hf O Hf O O Hf O O Ho Ge O O O O Ho O O O Ge O Ge Ge Ho O O O O Ho", "tags": "1110001111100100011011100101100111000101100000110010101100000111001000012121221112122112221111122121211122121111212222112211112222121122222211211111111111111111111111", "positions_angstrom": [[5.958, 8.225, 16.177], [3.652, 3.676, 11.174], [6.375, 7.395, 9.079], [1.159, 3.825, 5.875], [6.919, 7.622, 5.891], [6.469, 1.469, 6.112], [7.709, 2.434, 10.241], [9.332, 2.679, 10.365], [1.589, 4.475, 16.061], [7.769, 10.246, 10.725], [1.037, 10.233, 10.82], [8.874, 3.632, 6.201], [10.361, 4.846, 8.376], [1.998, 9.848, 18.194], [3.841, 4.795, 5.679], [1.033, 4.197, 7.462], [7.846, 0.888, 6.79], [7.161, 0.939, 9.822], [4.647, 9.881, 9.829], [4.77, 3.497, 5.28], [7.156, 6.479, 11.89], [9.947, 1.304, 9.785], [9.547, 4.842, 16.063], [8.081, 8.376, 6.775], [1.217, 0.791, 8.112], [7.296, 8.004, 12.428], [1.856, 8.238, 7.293], [8.017, 4.889, 15.455], [0.377, 0.064, 9.301], [8.982, 2.022, 6.494], [10.392, 9.069, 8.745], [8.543, 5.611, 12.042], [5.461, 8.5, 9.787], [3.827, 6.556, 14.121], [2.26, 1.358, 7.009], [3.602, 4.779, 7.278], [3.718, 9.927, 8.503], [0.403, 5.19, 15.213], [2.317, 4.683, 5.087], [9.544, 2.84, 11.981], [2.336, 0.364, 14.688], [7.567, 8.204, 8.334], [1.594, 2.268, 5.861], [10.159, 4.002, 5.249], [4.715, 6.122, 5.357], [6.066, 3.047, 6.163], [4.615, 2.564, 11.929], [5.565, 0.746, 9.75], [0.318, 7.854, 7.768], [0.245, 6.421, 8.542], [1.294, 0.281, 13.349], [8.157, 9.908, 6.234], [2.246, 2.937, 10.982], [4.162, 3.597, 8.221], [10.689, 4.664, 13.694], [4.553, 5.314, 13.374], [7.372, 3.883, 5.639], [3.384, 2.216, 7.822], [7.768, 0.681, 8.375], [3.17, 9.232, 7.126], [5.41, 7.195, 6.367], [4.225, 4.093, 9.726], [6.871, 6.436, 10.283], [0.582, 9.654, 12.314], [5.585, 6.609, 7.882], [2.811, 0.039, 6.233], [3.84, 9.946, 11.184], [9.612, 7.793, 6.648], [8.996, 4.578, 7.523], [4.389, 8.449, 6.435], [5.712, 3.369, 7.735], [10.178, 3.483, 18.637], [4.514, 9.991, 23.312], [7.946, 6.405, 14.829], [5.987, 9.992, 21.927], [5.931, 8.34, 18.222], [3.222, 8.249, 23.684], [8.507, 6.491, 21.732], [9.841, 1.096, 19.578], [7.268, 8.306, 19.964], [3.45, -0.416, 19.564], [8.51, 2.992, 21.734], [9.879, 8.312, 20.014], [4.515, 2.992, 23.314], [7.099, 4.745, 22.218], [5.364, 1.653, 15.959], [1.105, 4.759, 18.159], [5.982, 6.493, 21.924], [0.416, 1.242, 23.735], [0.415, 8.243, 23.737], [5.846, 1.302, 17.834], [2.288, 6.6, 18.083], [8.637, 2.747, 19.638], [7.233, 2.782, 18.251], [2.066, 4.755, 19.996], [3.261, 9.993, 21.726], [5.662, 8.241, 23.74], [2.095, 8.179, 20.152], [9.766, 2.992, 23.315], [4.675, 4.664, 19.939], [1.848, 4.746, 22.213], [7.458, -0.231, 17.8], [4.65, 1.346, 19.559], [4.819, 10.006, 17.967], [1.852, 1.244, 22.211], [0.731, 6.495, 21.922], [8.599, 9.029, 15.412], [7.102, 1.242, 22.22], [4.545, 8.297, 19.78], [2.25, 2.999, 17.989], [2.232, 7.641, 14.22], [8.643, 6.74, 19.557], [5.986, 2.993, 21.928], [7.634, 4.862, 19.85], [1.851, 8.244, 22.21], [0.736, 9.994, 21.921], [0.413, 4.744, 23.737], [5.66, 4.743, 23.74], [10.276, 6.289, 18.527], [3.457, 2.972, 19.633], [9.764, 6.493, 23.314], [8.513, 9.986, 21.734], [4.71, 3.23, 17.833], [4.64, 4.03, 14.38], [3.571, 1.174, 13.992], [8.674, 10.009, 19.645], [3.259, 2.994, 21.73], [9.769, 9.99, 23.314], [8.473, 4.745, 23.688], [8.476, 1.244, 23.689], [0.905, 8.141, 18.588], [3.219, 4.748, 23.684], [7.85, 7.284, 17.699], [7.373, 1.09, 20.15], [7.1, 8.243, 22.218], [3.255, 6.502, 21.728], [0.734, 2.995, 21.922], [3.223, 1.245, 23.683], [4.512, 6.494, 23.313], [5.663, 1.242, 23.74], [3.622, 6.477, 19.633], [2.579, 9.329, 15.109], [8.473, 8.242, 23.69], [6.104, 4.588, 18.364], [6.857, 4.742, 16.51], [6.004, 5.725, 12.754], [0.813, 1.272, 17.925], [8.874, -0.245, 16.615], [9.577, 1.275, 16.437], [0.778, 6.769, 15.208], [9.539, 9.616, 12.634], [1.348, 8.268, 12.601], [5.702, 1.967, 13.79], [7.972, 3.834, 14.179], [3.585, 5.0, 12.106], [6.944, 0.299, 13.341], [7.561, 7.691, 15.919], [9.931, 9.497, 17.843], [9.177, 4.251, 12.905], [7.799, 9.683, 12.366], [2.838, 1.124, 11.854], [5.207, 6.43, 18.235], [2.157, 1.284, 20.073], [10.04, 4.007, 9.733], [1.932, 1.315, 15.907], [3.447, 2.983, 15.981]]}, "notes_on_the_results": {"known_limit": "Where our DFT code holds a lanthanide's 4f shell in the core, it uses pslibrary's PAW files with an added f projector. That projector was set by agreement with VASP, so a repeat in VASP isn't wholly independent. "}, "run_times": ["melt and quench of 2 cells with the learned potential PET-MAD, 64 runs (166 atoms): 2,345 to 5,804 s each on 4 vCPUs (AMD EPYC, Intel Xeon).", "r²SCAN relaxation in our DFT code, 127 runs (166 atoms): 104 to 1,293 s each on 16 vCPUs (AMD EPYC, Intel Xeon).", "HSE06 single point in our DFT code, 4 runs (166 atoms): 643 to 992 s each on 16 vCPUs (AMD EPYC)."]}